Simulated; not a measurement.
{"formula": "RhAsO4", "space_group": "I4_1md", "property": "surface energy and band edges", "of": {"face": "(1 0 1)", "terminations": ["As, with O at 0.92 Å beneath it as cut", "O, with RhO2 at 0.29 Å beneath it as cut"]}, "method": {"name": "r²SCAN on a slab, with HSE06 for the band edges that are marked so", "program": "dft", "known_error": "In our tests on ten faces, ionisation energies were on average 0.4 eV off in HSE06 and 0.8 in r²SCAN, and up to 1.1 and 1.7 too low (MgO), and seven faces' affinities 0.3 and 0.4 eV off on average, and up to 0.9 and 1.2; the surface energy is untested."}, "notes": ["The band edges given are the crystal's own.", "Broken As–O bonds may be left dangling, and a face that rebonds can have a far lower energy and other band edges.", "The surface stress is rough: in our test on one face of a metal, it went from 0.8 to 1.9 N/m with the mesh and the thickness.", "The cut breaks 14.5 As–O (1.80 to 1.97 Å) and 3.6 Rh–O (1.96 Å) bonds per nm², for the two new faces together.", "The slab's two sides differ, so its energy and stress are their means, and any pair of numbers is in the order of the terminations.", "The slab is bare and stoichiometric. A learned potential (PET-OMat) chose its cut and starting positions, from which r²SCAN relaxed it, with its middle held. A reconstruction may have been missed."], "caution": "Some of these results are doubtful; see the notes after them.", "structure": {"cell": {"a": 6.349, "c": 5.949}, "sites": [["Rh", "4a", 0, 0, 0], ["As", "4a", 0, 0, 0.4879], ["O", "8b", 0, 0.1876, 0.2619], ["O", "8b", 0, 0.1899, 0.7242]], "relaxed_in": "r²SCAN", "starting_structure": "a calculated one from the Materials Project", "slab": {"atoms": 60, "thickness_A": 21.7, "surface_cell": {"a": 5.38, "b": 5.39, "gamma": 107.8}}}, "values": {"mean_surface_energy_J_per_m2": 1.36, "ionisation_energy_eV": [5.18, 6.7], "electron_affinity_eV": [4.93, 6.45], "ionisation_energy_hse06_eV": [5.51, 7.51], "electron_affinity_hse06_eV": [4.01, 6.01], "work_function_eV": [5.15, 6.67], "mean_tensile_surface_stress_averaged_over_directions_N_per_m": -0.4, "outer_atoms_move_out_from_slab_middle_A": [{"As": -0.2}, {"O": -0.1}]}, "ground_state": {"method": "r²SCAN", "program": "dft", "energy_above_hull_meV_per_atom": 0, "magnetic_order": "none"}, "notes_on_the_results": {"notes": ["The slab has no gap, because its faces have states of their own or charge passes between them. Moments or a larger reconstruction could open a gap and lower the energy.", "The band edges in HSE06 rest on its gap for the crystal, of 1.50 eV. In our tests on eight semiconductors of Ru or Ir, HSE06's gaps were 0.3 eV wider than measured on average, and r²SCAN's were the nearer in six.", "HSE06 was run on a mesh that is coarse for a slab with no gap, so its band edges are less sure.", "HSE06 changes the step in potential across the face by 0.7 eV, far more than usual, so its band edges are less sure.", "The surface stress isn't converged with thickness: a thinner slab gives -0.7 N/m.", "Another cut of this face gives 1.12 J/m², as the mean of its two sides.", "The remaining notes are on the crystal's structure and ground state.", "In r²SCAN, a gap as narrow as this crystal's is often half the real one, or less."]}, "run_times": {"this_property": ["The learned potential PET-OMat, first guess at the structure, which DFT may not use (12 atoms): 10 s on 4 vCPUs (Intel Xeon).", "The learned potential PET-OMat, screening and relaxations of candidate slabs, 3 runs (at most 128 atoms): from 53 s (1 face) to 4.7 min (13 faces) on 16 vCPUs (Intel Xeon), summing to 7.2 min.", "r²SCAN relaxation in a fixed cell, 11 runs (cell with vacuum): from 23 s (36 atoms, 25 k-points, 6 steps) to 5.4 min (120 atoms, 28 k-points, 8 steps) on 16 vCPUs, summing to 18 min.", "r²SCAN single point, 17 runs: from 13 s (48 atoms, 16 k-points, cell with vacuum) to 6.6 min (120 atoms, 66 k-points, cell with vacuum) on 16 vCPUs (AMD EPYC), summing to 29 min.", "r²SCAN single point, 5 runs: from 16 s (12 atoms, 288 k-points) to 42 s (24 atoms, 144 k-points) on 4 vCPUs, summing to 2.2 min.", "r²SCAN single point with band energies, 2 runs (cell with vacuum): 2.2 min (60 atoms, 36 k-points, bands at 38 k-points) and 2.5 min (72 atoms, 90 k-points, bands at 22 k-points) on 16 vCPUs.", "r²SCAN single point with band energies, 2 runs (12 atoms, bands at 1 k-point): 7 s (5×5×5 k-mesh) and 9 s (192 k-points) on 4 vCPUs (AMD EPYC).", "HSE06 single point with band energies (12 atoms, 5×5×5 k-mesh, bands at 3 k-points): 26 s on 16 vCPUs (AMD EPYC).", "HSE06 single point, 4 runs (cell with vacuum): from 46 s (36 atoms, 9 k-points) to 4.8 min (48 atoms, 16 k-points) on 16 vCPUs, summing to 12 min.", "Together these used 19 vCPU-hours.", "These runs were for 4 cuts of its faces together."]}}